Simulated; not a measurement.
{"formula": "ScZr3", "space_group": "Pmm2", "property": "Bader charges", "method": {"name": "r²SCAN, with Bader's analysis of the density", "program": "our DFT code", "known_error": "In our tests on over 100 crystals, our DFT code's and VASP's mean charges of an element differed by 0.01 e in the median, and by about 0.3 e at most, in perchlorates, where our DFT code's match a calculation with all the electrons."}, "notes": ["Sites are numbered by element in the order of the structure's list, and are given only where an element's atoms differ by 0.05 e or more.", "A Bader charge is not an oxidation state: in a salt it's usually smaller, and in an alloy it also counts how the atoms share the space.", "Our own script averages the atoms' charges, and gives any maximum of the density on a bond between two like atoms of a non-metal or metalloid to those atoms.", "Electrons between the atoms, as in an electride, count as an atom's unless the density has a maximum there."], "caution": "The crystal's structure or ground state is in some doubt; see the notes after the results.", "values": {"mean_charges_e": {"Sc": 1.13, "Zr": -0.38}, "charges_of_unlike_sites_e": {"Zr1": -0.22, "Zr2": -0.47, "Zr3": -0.44}, "mean_basin_volumes_Å3": {"Sc": 14.2, "Zr": 26.8}}, "structure": {"cell": {"a": 3.258, "b": 5.121, "c": 5.666}, "sites": [["Sc", "1a", 0, 0, 0], ["Zr", "1b", 0, 0.5, 0.3296], ["Zr", "1c", 0.5, 0, 0.4957], ["Zr", "1d", 0.5, 0.5, 0.8265]], "relaxed_in": "r²SCAN", "starting_structure": "a calculated one from the Alexandria database"}, "ground_state": {"method": "r²SCAN", "program": "our DFT code", "energy_above_hull_meV_per_atom": 17, "magnetic_order": "none"}, "notes_on_the_results": {"notes": ["The remaining notes are on the crystal's structure and ground state.", "Another structure of this formula, one from the Materials Project in space group P6_3/mmc, lies 10 meV per atom below the crystal."]}, "run_times": {"this_property": ["Our DFT code, r²SCAN single point with Bader charges (4 atoms, 2,200 k-points): 53 s on 4 vCPUs (Intel Xeon)."]}}